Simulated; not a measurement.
{"formula": "La2InBi5", "space_group": "Cmmm", "property": "surface energy and work function", "of": {"face": "(1 1 0)", "termination": "half a plane of InBi, with Bi at 1.59 Å beneath it as cut"}, "method": {"name": "r²SCAN+rVV10 on a slab", "program": "dft", "known_error": "In our r²SCAN tests, work functions were 0.2 eV too low on average and up to 0.7 (37 faces of 16 crystals), and five elements' mean surface energies within 21% of measurement; compounds' are untested."}, "notes": ["The surface stress is rough: in our test on one face of a metal, it went from 0.8 to 1.9 N/m with the mesh and the thickness.", "The cut leaves half of one plane on each side, and a face that ends in a whole plane can have very different values.", "The slab is bare and stoichiometric. A learned potential (PET-OMat) chose its cut and starting positions, from which r²SCAN+rVV10 relaxed it, with its middle held. A reconstruction may have been missed, and no other thickness was tried.", "The values leave out spin–orbit coupling."], "values": {"surface_energy_J_per_m2": 0.68, "work_function_eV": 3.94, "tensile_surface_stress_averaged_over_directions_N_per_m": 0.8, "outer_atoms_move_out_from_slab_middle_A": {"In": -0.4, "Bi": -0.13}}, "structure": {"cell": {"a": 9.379, "b": 10.167, "c": 5.068}, "sites": [["La", "4i", 0, 0.2339, 0], ["In", "2c", 0.5, 0, 0.5], ["Bi", "2d", 0, 0, 0.5], ["Bi", "4f", 0.25, 0.25, 0.5], ["Bi", "4g", 0.2694, 0, 0]], "relaxed_in": "r²SCAN+rVV10", "starting_structure": "a calculated one from the Alexandria database", "slab": {"atoms": 32, "thickness_A": 13.8, "surface_cell": {"a": 6.92, "b": 10.14, "gamma": 90.0}}}, "ground_state": {"method": "r²SCAN+rVV10", "program": "dft", "energy_above_hull_meV_per_atom": 43, "magnetic_order": "none"}, "notes_on_the_results": {"notes": ["The cut breaks 11.4 La–Bi (3.46 Å), 8.6 In–Bi (3.33 to 3.46 Å), 5.7 La–In (3.71 Å) and 2.9 Bi–Bi (3.46 Å) bonds per nm², for the two new faces together.", "Another cut of this face gives 0.73 J/m², as the mean of its two sides.", "Another cut of this face gives 0.67 J/m²."]}, "run_times": {"this_property": ["The learned potential PET-OMat, first guess at the structure, which DFT may not use (8 atoms): 11 s on 4 vCPUs (AMD EPYC).", "The learned potential PET-OMat, screening and relaxations of candidate slabs, 3 runs (at most 112 atoms): from 54 s (1 face) to 2.3 min (12 faces) on 16 vCPUs, summing to 4.2 min.", "r²SCAN+rVV10 relaxation in a fixed cell, 6 runs (cell with vacuum): from 68 s (16 atoms, 48 k-points, 9 steps) to 4.0 min (32 atoms, 24 k-points, 8 steps) on 16 vCPUs (Intel Xeon), summing to 14 min.", "r²SCAN+rVV10 single point, 10 runs: from 25 s (8 atoms, 858 k-points) to 1.9 min (32 atoms, 48 k-points, cell with vacuum) on 16 vCPUs (Intel Xeon), summing to 13 min.", "Together these used 8.3 vCPU-hours.", "These runs were for 6 cuts of its faces together."]}}